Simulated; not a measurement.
{"formula": "Cu2Nb8O21", "space_group": "C2/m", "property": "dielectric response", "method": {"name": "r²SCAN perturbation theory, at 0 K", "program": "dft", "known_error": "In our tests against measurements, in r²SCAN, electronic permittivities over 5, in transition metals' compounds, were typically 16% too high (12 crystals), and static ones from 20 to 40 were 16% off (20, mostly measured at room temperature)."}, "notes": ["In our tests on crystals that have gaps under 1.5 eV and no Pb or Bi, the electronic permittivity was up to 40% off.", "Our six compounds of Cu had electronic permittivities 15 to 38% too high.", "The indices and the reflectance, at normal incidence, hold well below the gap and above the vibrations, and the polarisability is by Clausius and Mossotti's relation. A single permittivity is a mean over directions, and the single index and the reflectance follow from the mean electronic permittivity. The principal indices are listed lowest first, and the birefringence is their spread.", "Tensors have x along a and y in the plane of a and b, and a Born tensor is that of the atom at its site's listed position, with a row for each direction of the field. An element's sites are numbered in the structure's order.", "The listed frequencies are harmonic, at Γ and transverse, with each degenerate set given once. Stability away from Γ wasn't calculated.", "The remaining notes are on the crystal's structure and ground state.", "r²SCAN binds monovalent Cu in oxides too weakly against divalent Cu and the metal, by about 0.1 eV for each Cu atom in our test against measurement. So it makes Cu₂O unstable against CuO and Cu, though the real one is stable.", "r²SCAN puts Cu's and Ag's filled d levels too high, so such a compound's gap is typically 0.8 to 1.5 eV too narrow, and can close."], "values": {"static_permittivity": 32.0, "electronic_permittivity": 7.42, "ionic_permittivity": 24.6, "refractive_index": 2.72, "principal_refractive_indices": [2.634, 2.719, 2.815], "birefringence": 0.181, "reflectance_below_the_gap": 0.214, "electronic_polarisability_Å3_per_formula_unit": 55.5, "static_permittivity_tensor": [[32.6, 0, 0.3], [0, 27.3, 0], [0.3, 0, 36.1]], "electronic_permittivity_tensor": [[7.51, 0, -0.22], [0, 6.94, 0], [-0.22, 0, 7.81]], "born_charges_e": [{"site": "Cu", "mean": 0.85, "tensor": [[0.83, 0, -0.14], [0, 0.7, 0], [0.02, 0, 1.04]]}, {"site": "Nb1", "mean": 7.73, "tensor": [[6.62, 0, 0.53], [0, 7.01, 0], [-0.2, 0, 9.56]]}, {"site": "Nb2", "mean": 6.16, "tensor": [[7.08, 0, -0.28], [0, 6.31, 0], [0.25, 0, 5.1]]}, {"site": "Nb3", "mean": 7.58, "tensor": [[8.56, 0, 0.23], [0, 6.76, 0], [0.07, 0, 7.43]]}, {"site": "Nb4", "mean": 6.29, "tensor": [[5.86, 0, -0.82], [0, 6.51, 0], [-0.46, 0, 6.51]]}, {"site": "O1", "mean": -3.97, "tensor": [[-1.17, 0, 1.0], [0, -1.3, 0], [1.79, 0, -9.45]]}, {"site": "O2", "mean": -2.61, "tensor": [[-3.2, 0, -0.58], [0, -1.26, 0], [-1.03, 0, -3.38]]}, {"site": "O3", "mean": -2.71, "tensor": [[-4.44, 0, 0.23], [0, -1.12, 0], [0.28, 0, -2.57]]}, {"site": "O4", "mean": -2.55, "tensor": [[-1.0, 0, -0.19], [0, -0.95, 0], [-0.2, 0, -5.69]]}, {"site": "O5", "mean": -2.17, "tensor": [[-3.11, 0, 0.6], [0, -1.18, 0], [0.77, 0, -2.22]]}, {"site": "O6", "mean": -2.85, "tensor": [[-3.33, -0.44, -0.57], [-0.98, -3.95, -0.16], [-0.48, -0.1, -1.26]]}, {"site": "O7", "mean": -2.81, "tensor": [[-3.58, 0.13, 0.43], [0.66, -3.65, -0.34], [0.38, -0.25, -1.2]]}, {"site": "O8", "mean": -2.64, "tensor": [[-1.39, 0.26, 0.1], [0, -3.47, 0.8], [-0.09, 0.2, -3.07]]}], "infrared_active_frequencies_cm-1": [60, 85, 105, 118, 144, 149, 169, 194, 207, 214, 222, 234, 254, 262, 266, 288, 296, 297, 313, 328, 336, 336, 345, 350, 367, 387, 392, 411, 435, 448, 452, 457, 463, 467, 524, 529, 563, 585, 611, 651, 663, 728, 804, 864, 906], "permittivity_that_each_adds": [0.63, 2.94, 0.68, 0.63, 0.11, 0.31, 1.72, 0.26, 0.05, 1.05, 0.32, 0.57, 1.41, 0.02, 0.26, 1.45, 0.26, 1.01, 0.7, 1.24, 0.08, 1.55, 0.24, 1.17, 0.76, 0.1, 0.75, 0.04, 1.44, 0.01, 0.04, 0.43, 0.92, 0.05, 0.23, 0.2, 0.06, 0.34, 0.06, 0.03, 0.0, 0.09, 0.05, 0.05, 0.23], "other_optical_frequencies_cm-1": [55, 81, 84, 86, 141, 143, 168, 178, 186, 199, 216, 226, 231, 237, 259, 278, 282, 300, 301, 313, 332, 340, 343, 361, 380, 389, 403, 410, 435, 436, 454, 480, 503, 529, 532, 559, 588, 603, 638, 654, 662, 726, 787, 804, 898], "highest_polar_longitudinal_frequency_cm-1": 978}, "structure": {"cell": {"a": 10.574, "b": 6.433, "c": 10.192, "beta": 100.25}, "sites": [["Cu", "4g", 0, 0.2497, 0], ["Nb", "4i", 0.0015, 0, 0.6857], ["Nb", "4i", 0.2445, 0, 0.9353], ["Nb", "4i", 0.3008, 0, 0.2725], ["Nb", "4i", 0.3797, 0, 0.666], ["O", "2c", 0, 0, 0.5], ["O", "4i", 0.0508, 0, 0.8899], ["O", "4i", 0.2028, 0, 0.7248], ["O", "4i", 0.3368, 0, 0.4898], ["O", "4i", 0.4119, 0, 0.8909], ["O", "8j", 0.0461, 0.3144, 0.688], ["O", "8j", 0.1579, 0.1838, 0.3129], ["O", "8j", 0.2297, 0.3197, 0.8927]], "relaxed_in": "r²SCAN", "starting_structure": "a measured one from the Crystallography Open Database"}, "ground_state": {"method": "r²SCAN", "program": "dft", "energy_above_hull_meV_per_atom": 12, "magnetic_order": "none"}, "notes_on_the_results": {"notes": ["Of the 24.6 that the ions add to the mean permittivity, 2.94 comes from the vibration at 85 cm⁻¹ (kinetic energy 47% Nb and 44% Cu). The lowest vibration that adds 0.1 or more is at 60 cm⁻¹ (82% Cu and 13% Nb), and adds 0.63. The polar vibrations' mean frequency, weighted by what each adds and taken over inverse squares, is 161 cm⁻¹.", "The lowest optical vibration's kinetic energy is 95% Cu, and the highest one's 91% O.", "The structure's symmetry forbids piezoelectricity."]}, "run_times": {"this_property": ["r²SCAN DFPT Γ-point phonons, permittivity and Born charges with their ground state (31 atoms, 64 k-points, 128-point k-mesh for the field's response in a reduced basis): 2.5 h on 16 vCPUs (Intel Xeon)."]}}